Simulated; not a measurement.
{"formula": "VNi5", "space_group": "C2/m", "property": "relaxed structure and formation energy", "method": {"name": "r²SCAN", "program": "dft", "known_error": "On magnetic metals in our tests, it missed measured formation enthalpies by 0.08 eV per atom and volumes by 2% on average. Its competing phases and elements may have used any of our builds. Put on one zero, their energies agreed within 0.13 meV per atom in nine of ten, but about one magnetic run in fifty ended in another state."}, "notes": ["A learned potential took the relaxation's first steps, and DFT finished it. No distortion of lower symmetry was looked for, except any that an order of spins or orbitals brings, so the crystal may be unstable against one.", "The hull is built from a list of measured and predicted phases of these elements, in the same method. Most of those were relaxed by a learned potential and then loosely by DFT, which in a few left the potential's cell as it was.", "In our tests the cohesive energies of 22 transition metals missed by 0.4 eV per atom on average, and a compound carries its elements' errors in proportion.", "The states at the Fermi level are averaged over about 0.1 eV.", "A label such as Ni1 counts that element's sites, in the structure's order.", "The formation energy is relative to bcc V and ferromagnetic fcc Ni.", "Our list of phases has no other structure of this formula, so none was compared."], "caution": "Some of these results are doubtful; see the notes after them.", "values": {"formation_energy_eV_per_atom": -0.127, "energy_above_hull_meV_per_atom": 21, "cohesive_energy_eV_per_atom": 4.78, "band_gap_eV": 0.0, "states_at_fermi_level_per_eV_per_atom": 0.94, "unenhanced_sommerfeld_coefficient_mJ_per_K2_per_mol_of_atoms": 2.22, "density_g_per_cm3": 8.9, "volume_Å3_per_atom": 10.7, "magnetic_order": "ferromagnetic", "kind_of_order_is_decided_in_this_method": false, "net_moment_μB_per_formula_unit": 0.57, "dimensions_of_bonding": 3, "is_polar": false, "nearest_neighbours_Å": {"Ni–Ni": 2.45, "V–Ni": 2.45}, "neighbours": {"V": "12 Ni at 2.45 to 2.50 Å [cuboctahedron]", "Ni1": "10 Ni (4 at 2.45, 4 at 2.47 and 2 at 2.51 Å) and 2 V at 2.49 Å [cuboctahedron]", "Ni2": "9 Ni at 2.45 to 2.49 Å and 3 V (2 at 2.47 and 1 at 2.50 Å) [cuboctahedron]", "Ni3": "2 V at 2.45 Å and 10 Ni at 2.46 to 2.51 Å [cuboctahedron]"}, "shortest_distances_of_other_pairs_Å": {"V–V": 3.45}, "lowest_mixture_of_other_formulas": [{"formula": "VNi3", "space_group": "I4/mmm", "share_of_atoms": 0.667, "formation_energy_eV_per_atom": -0.223, "structure_is_from": "the Materials Project"}, {"formula": "Ni", "share_of_atoms": 0.333}], "energy_above_that_mixture_meV_per_atom": 21}, "structure": {"cell": {"a": 7.902, "b": 3.453, "c": 4.983, "beta": 109.13}, "sites": [["V", "2a", 0, 0, 0], ["Ni", "2c", 0, 0, 0.5], ["Ni", "4i", 0.3352, 0, 0.1695], ["Ni", "4i", 0.3356, 0, 0.6694]], "relaxed_in": "r²SCAN", "before_relaxation": {"source": "a calculated one from the Alexandria database", "space_group": "C2/m", "cell": {"a": 7.971, "b": 3.506, "c": 5.027, "beta": 108.78}, "sites": [["V", "2a", 0, 0, 0], ["Ni", "2c", 0, 0, 0.5], ["Ni", "4i", 0.3352, 0, 0.1698], ["Ni", "4i", 0.3358, 0, 0.6698]]}}, "notes_on_the_results": {"notes": ["Another state ties with parallel spins, which are shown by convention.", "The relaxed crystal is itself among the listed phases, one from Alexandria.", "The magnetic order is undecided, since the lowest states are too close to rank with confidence. DFT often gives a metal weak moments that the real one lacks, so this one's may not be real."]}, "run_times": {"relaxation_and_ground_state": ["The learned potential PET-OMat, first guess at the structure, which DFT may not use (6 atoms): 8 s on 4 vCPUs (Intel Xeon).", "r²SCAN single point, 3 runs (6 atoms): from 10 s (135 k-points, spin-polarised) to 2.0 min (1,568 k-points, spin-polarised) on 4 vCPUs (Intel Xeon), summing to 2.5 min.", "r²SCAN single point (6 atoms, 1,470 k-points, spin-polarised): 21 s on 16 vCPUs (AMD EPYC).", "r²SCAN relaxation (6 atoms, 576 k-points, spin-polarised, 5 steps): 32 s on 4 vCPUs (Intel Xeon 6975P-C).", "r²SCAN relaxation, 2 runs: 13 s (6 atoms, 1,568 k-points, 7 steps) and 45 s (12 atoms, 784 k-points, spin-polarised, 4 steps) on 16 vCPUs (AMD EPYC).", "r²SCAN single point, 7 runs (6 atoms, light settings): from 7 s (480 k-points) to 22 s (480 k-points, spin-polarised) on 4 vCPUs (AMD EPYC), summing to 2.0 min.", "r²SCAN single point, 11 runs (12 atoms, spin-polarised): from 8 s (240 k-points, light settings) to 46 s (784 k-points) on 16 vCPUs (AMD EPYC), summing to 3.4 min.", "r²SCAN single point with band energies, 2 runs (6 atoms, 1,568 k-points, bands at 430 k-points, spin-polarised): 58 to 69 s each on 4 vCPUs.", "Together these used 1.7 vCPU-hours."]}}